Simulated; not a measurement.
{"formula": "Ba6As3S", "space_group": "P2_1/c", "property": "electric field gradients and quadrupole couplings", "method": {"name": "r²SCAN+rVV10", "program": "dft", "known_error": "In our tests on 74 crystals, none a known magnet or with a U, 83 quadrupole couplings lay typically 10% from the measured ones, but small ones can be far off, and in four salts with nearly degenerate d orbitals Fe's Mössbauer splittings were mostly 1.6 to 3 times too large."}, "notes": ["The gradients are for atoms at rest. Vzz is the tensor's principal value of largest size. A coupling is the size of eQVzz/h, for the isotope's tabulated quadrupole moment Q (Stone, IAEA, INDC(NDS)-0833, 2021). A site's number counts its element's sites in the structure's order.", "The gradients are those of the magnetic state, whose order, uneven filling of the orbitals or slight distortion can give a site a gradient or an asymmetry that the structure's symmetry forbids. Where it makes a site's atoms differ, the largest is given. An NQR line leaves out the hyperfine field of that order, which would split it.", "The remaining notes are on the crystal's structure and ground state.", "r²SCAN+rVV10 can give a metal moments that are too large, or that the real one lacks, and can choose the wrong order."], "caution": "Some of these results are doubtful; see the notes after them.", "structure": {"cell": {"a": 7.79, "b": 8.703, "c": 13.789, "beta": 123.17}, "sites": [["Ba", "4e", 0.0972, 0.0629, 0.2527], ["Ba", "4e", 0.2613, 0.6875, 0.0789], ["Ba", "4e", 0.4023, 0.187, 0.0774], ["As", "2a", 0, 0, 0], ["As", "4e", 0.3002, 0.0992, 0.7517], ["S", "2d", 0.5, 0, 0.5]], "relaxed_in": "r²SCAN+rVV10", "starting_structure": "a calculated one from the Alexandria database"}, "values": {"sites": {"Ba1": {"Vzz_1e21_V_per_m2": 13.3, "asymmetry": 0.36, "isotope": "137Ba", "quadrupole_coupling_size_MHz": 76.1, "highest_NQR_line_MHz": 38.8}, "Ba2": {"Vzz_1e21_V_per_m2": -15.9, "asymmetry": 0.3, "isotope": "137Ba", "quadrupole_coupling_size_MHz": 90.7, "highest_NQR_line_MHz": 46.0}, "Ba3": {"Vzz_1e21_V_per_m2": -12.5, "asymmetry": 0.3, "isotope": "137Ba", "quadrupole_coupling_size_MHz": 71.1, "highest_NQR_line_MHz": 36.1}, "As1": {"Vzz_1e21_V_per_m2": 5.38, "asymmetry": 0.44, "Vzz_axis": "at 59° to its shortest bond (to Ba)", "isotope": "75As", "quadrupole_coupling_size_MHz": 40.5, "highest_NQR_line_MHz": 20.9}, "As2": {"Vzz_1e21_V_per_m2": 4.56, "asymmetry": 0.94, "Vzz_axis": "at 54° to its shortest bond (to Ba)", "isotope": "75As", "quadrupole_coupling_size_MHz": 34.3, "highest_NQR_line_MHz": 19.5}, "S": {"Vzz_1e21_V_per_m2": -1.44, "asymmetry": 0.9, "isotope": "33S", "quadrupole_coupling_size_MHz": 2.42, "highest_NQR_line_MHz": 1.37}}}, "ground_state": {"method": "r²SCAN+rVV10", "program": "dft", "energy_above_hull_meV_per_atom": 101, "magnetic_order": "ferromagnetic", "kind_of_order_is_decided_in_this_method": false}, "notes_on_the_results": {"notes": ["By Löwdin's projections, As1's p orbital along the axis of Vzz holds 1.31 electrons, and the two across it 1.35 each on average; As2's p orbital along the axis of Vzz holds 1.33 electrons, and the two across it 1.35 each on average. These counts move charge from anions to cations, so they compare only between sites with like neighbours, and to about 0.03 electron. In our tests an imbalance of under 0.2 electron followed the gradient poorly.", "At Ba1, Ba2, Ba3 and S, a coarser mesh of k-points may change the gradient by up to a quarter, or by 0.04 × 10²¹ V/m² where it is small.", "Where the asymmetry is near 1, Vzz's sign and axis say little.", "The remaining notes are on the crystal's structure and ground state.", "The magnetic order is undecided, since a rougher run with opposed spins, which are slight within the atomic spheres, ended near or below parallel spins and wasn't followed up."]}, "run_times": {"this_property": ["r²SCAN+rVV10 single point with electric field gradients, 2 runs (20 atoms, spin-polarised): 3.0 min (120 k-points) and 5.0 min (252 k-points) on 16 vCPUs (Intel Xeon).", "r²SCAN+rVV10 single point (20 atoms, 120 k-points, spin-polarised): 5.3 min on 16 vCPUs (Intel Xeon).", "Together these used 3.5 vCPU-hours."]}}